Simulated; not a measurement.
{"formula": "Sb2As", "space_group": "C2/m", "property": "Bader charges", "method": {"name": "r²SCAN+rVV10, with Bader's analysis of the density", "program": "our DFT code", "known_error": "In our tests on over 100 crystals, our DFT code's and VASP's mean charges of an element differed by 0.01 e in the median, and by about 0.3 e at most, in perchlorates, where our DFT code's match a calculation with all the electrons."}, "notes": ["Sites are numbered by element in the order of the structure's list, and are given only where an element's atoms differ by 0.05 e or more.", "A Bader charge is not an oxidation state: in a salt it's usually smaller, and in an alloy it also counts how the atoms share the space.", "Our own script averages the atoms' charges, and gives any maximum of the density on a bond between two like atoms of a non-metal or metalloid to those atoms.", "Electrons between the atoms, as in an electride, count as an atom's unless the density has a maximum there.", "The values leave out spin–orbit coupling."], "values": {"mean_charges_e": {"Sb": 0.18, "As": -0.37}, "charges_of_unlike_sites_e": {"Sb1": 0.13, "Sb2": 0.24}, "mean_basin_volumes_Å3": {"Sb": 27.4, "As": 24.5}}, "structure": {"cell": {"a": 12.49, "b": 4.202, "c": 6.044, "beta": 88.3}, "sites": [["Sb", "4i", 0.0026, 0, 0.2589], ["Sb", "4i", 0.3273, 0, 0.2283], ["As", "4i", 0.3372, 0, 0.7787]], "relaxed_in": "r²SCAN+rVV10", "starting_structure": "a calculated one from the Alexandria database"}, "ground_state": {"method": "r²SCAN+rVV10", "program": "our DFT code", "energy_above_hull_meV_per_atom": 80, "magnetic_order": "none"}, "run_times": {"this_property": ["Our DFT code, r²SCAN+rVV10 single point with Bader charges (6 atoms, 540 k-points): 10 s on 16 vCPUs (Intel Xeon)."]}}